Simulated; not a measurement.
{"formula": "CrNb3S6", "space_group": "P6_322", "property": "vacancy", "of": {"defect": "Cr vacancy", "charge": 0}, "method": {"name": "r²SCAN supercell, relaxed in a fixed cell", "program": "dft", "known_error": "In 25 pure metals the vacancy's energy was 0.3 eV from the measured one on average and up to 1.1 eV off; no alloy or metallic compound was checked, and of magnetic compounds only two oxides, whose O vacancies were 0.3 and 0.9 eV too high."}, "notes": ["It is in a ferromagnetic supercell of 60 atoms that repeats every 10.0 Å.", "In the compound the chemical potential of Cr is at most its element's, and wherever it is lower, the vacancy costs less by as much.", "The remaining notes are on the crystal's structure and ground state.", "Without a U, r²SCAN can turn an insulating sulfide or selenide with moments into a metal, as r²SCAN did GaV₄S₈ in our tests, though most such metals had no gap in HSE06 either.", "r²SCAN can give a metal moments that are too large, or that the real one lacks, and can choose the wrong order."], "caution": "Some of these results are doubtful; see the notes after them.", "structure": {"cell": {"a": 5.786, "c": 12.206}, "sites": [["Cr", "2c", "1/3", "2/3", 0.25], ["Nb", "2a", 0, 0, 0], ["Nb", "4f", "1/3", "2/3", 0.5036], ["S", "12i", 0.0035, 0.3349, 0.1288]], "relaxed_in": "r²SCAN", "starting_structure": "a calculated one from the Materials Project"}, "values": {"formation_energy_with_its_atom_put_in_its_element_eV": 1.71, "the_same_with_no_atom_moved_eV": 1.83, "element_as": "antiferromagnetic bcc Cr (space group Im-3m)", "change_of_net_moment_muB": -4.6}, "ground_state": {"method": "r²SCAN", "program": "dft", "energy_above_hull_meV_per_atom": 0, "magnetic_order": "ferromagnetic"}, "notes_on_the_results": {"notes": ["Relaxing moves the nearest atoms: 6 S by 0.01 Å outwards.", "The defect shifts the Fermi level of so small a cell, so the energy can lie 0.5 eV above a lone defect's.", "A learned potential (PET-OMat) gave DFT its first guess, and found no other low minimum by pushing the atoms around this vacancy."]}, "run_times": {"this_property": ["The learned potential PET-OMat, relaxations of a supercell with a vacancy (59 atoms, 1 defect position): 17 s on 16 vCPUs (Intel Xeon).", "r²SCAN relaxation in a fixed cell, 2 runs (3×3×3 k-mesh, spin-polarised, 5 steps): 64 s (59 atoms) and 88 s (60 atoms) on 16 vCPUs (AMD EPYC).", "r²SCAN single point, 3 runs (spin-polarised): from 25 s (20 atoms, 540 k-points) to 2.3 min (59 atoms, 180 k-points) on 16 vCPUs (AMD EPYC), summing to 3.6 min.", "r²SCAN single point (20 atoms, 81 k-points, spin-polarised): 34 s on 4 vCPUs (AMD EPYC).", "Together these used 1.7 vCPU-hours.", "Its runs, timed or not, include those on the perfect crystal, but not any shared ones behind its element's energy."]}}